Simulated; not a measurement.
{"step": "Mo((CH3)3CN)2(N(CH3)2)2* → Mo((CH3)3CN)(N(CH3)2)2* + (CH3)3CN*", "covered_by": "H*, 16 in the cell, or 9.1 a nm²", "face": "Mo(110)", "about": "Part of a network of reactions for the thermal atomic layer deposition of Mo on itself. The slab was cut from the crystal at rev-vdW-DF2's lattice (a = 3.149 Å), and is 6.7 Å thick, with its lowest 50% of atoms held. In rev-vdW-DF2's tests of this slab with Cl, CO and an adatom, a finer k-mesh than the energies' moved an energy of adsorption by up to 0.03 eV (1.5%), a wider cell (where the site was the same) by 0.02 eV (0.8%), and more held layers by 0.02 eV (0.9%), where the percentages are of those energies' mean size. ", "method": "Plane-wave PAW DFT in our DFT code. rev-vdW-DF2 made the structures and vibrations, from starts that learned potentials proposed, and r²SCAN+rVV10, optB88-vdW and RPBE are single points on those structures. optB88-vdW is close kin to rev-vdW-DF2, so their agreement shows little. RPBE has no dispersion, so it binds large fragments too weakly, to the slab and to each other. A star marks what is adsorbed. Energies are electronic, with no zero-point energy unless they say so. PET-MAD ran with D3 dispersion. The slab is Mo100, with its lowest 50 atoms held, in a cell of 1.75 nm² by 25 Å, with a dipole correction. Its k-mesh is 2×2 shifted for structures and 3×3 for energies, which are extrapolated from a Gaussian smearing of 0.2 eV. Each energy had a search for lower electronic states. rev-vdW-DF2's also tested for a magnet, and the other methods have spin only where it found one. In a bond or a structure the slab's atoms are marked (s) and the layer's (l), and z is from the slab's highest atom under the layer alone. Atoms count as bonded within 1.22 times the sum of their covalent radii plus 0.1 Å, and hollows of different stacking aren't told apart. Wavenumbers are with the slab held still, so by the reduced mass the stretch of a bond to one of its atoms is too low, by up to about half where that atom is much the lighter. The layer is held still too, so the stretch of a heavy atom's bond to one of its light atoms can be several times too low. The layer's copies are spectators, and whatever the equation names is added to them. Every structure has that same count, which stay whole on the slab but are arranged anew, and its energy is taken against the layer alone, as its own search arranged it, which needn't be the lowest way. What is added can squeeze the spectators into the rest of a small cell, which can cost more than on a wide face at this coverage. Only a metal atom that is added, bare or in a complex, may bond to spectators, and not if one of its ligands is their like. Any other bond to one counts as another species, and so as another step. Whether such a layer would form, or last at a process's temperature, isn't tested here. Each reactant and product is at its lowest found, in a cell of its own with the whole layer. But Mo((CH3)3CN)2(N(CH3)2)2* was sought by landing the free molecule, so a lower form may lie behind a barrier. A path may pass through such a form, and the values still count from the given one.", "the_layer_alone_in_rev-vdW-DF2": {"copies_by_their_bonds": {"H to 3 Mo": 16}}, "search": "The learned potential PET-MAD began 18 scans and 40 guesses with the bonds half made, tried tops in 112 further arrangements of the spectators, and refined the lowest. DFT tried 2 of its lowest paths, and a lower one may exist. Moves between sites, of the spectators too, are taken to be faster than the step.", "known_errors": ["Against 15 barriers of small molecules on Ru, Rh, Ir and NiAl, derived from measurements (three are those of functionals that match molecular beams, one of them RPBE), the mean absolute error was 0.41 eV (46% of the mean size) in rev-vdW-DF2, 0.50 (55%) in r²SCAN+rVV10, 0.35 (39%) in optB88-vdW and 0.16 (18%) in RPBE. On average rev-vdW-DF2 put the 7 from the gas 0.56 eV (77%) too low, the 5 splittings on the surface 0.29 eV (31%) too low and the 3 recombinations 0.28 eV (22%) too high. In rev-vdW-DF2, 29 differences between them of over 0.2 eV (0.87 on average) were 58% off, and 86% had the right sign. So rev-vdW-DF2 missed our pass mark (0.2 eV and 25%, with differences under 50% off and 85% right in sign). RPBE met it. Trends between faces are barely tested. No measured case had a halogen, a precursor or a large ligand, or was on Mo or a silicide.", "In all 26 whole reactions that were checked against tabulated enthalpies (of metal halides, carbonyls and RuO₄), all four methods put the way from the gaseous precursor to the film too far uphill, by a mean 1.6 to 1.9 eV a molecule (47% to 57% of the mean size). Their spread doesn't show this error, and how it's shared among the steps is unknown.", "That check is of clean faces. Among spectators only two values were checked, water's binding among O on Ru and CO's barrier to burning among O on Rh (with 0.44 of a layer, against the measured 0.5), and the mean absolute error was 0.18 eV (20% of the mean size) in rev-vdW-DF2, 0.33 (37%) in r²SCAN+rVV10, 0.18 (21%) in optB88-vdW and 0.27 (30%) in RPBE. These are too few for a pass.", "A lower arrangement may exist. A fragment that is no step's reactant has seldom had such a start.", "Of 161 random states and tops on covered faces, a search twice as long from another seed found one lower by over 0.1 eV for 29 (18%), by 1.12 eV at most, and only a higher one for 25. It found one for 1 of the 2 that had none.", "In 14 random cases with no spin in the narrower cells, VASP's r²SCAN+rVV10 gave the saddles' heights over their two ends within 0.008 eV of this program's on average (1.0% of their mean size), and 0.04 eV at worst."], "outcome": "The top is a saddle that was converged on DFT's forces, with a negative curvature along its mode. DFT relaxations from its two sides gave the structures before and after it. Those could stop at 0.05 eV/Å, so either may be a shelf and no true minimum.", "top_above_the_reactants_eV": {"covered": {"rev-vdW-DF2": 0.59, "r²SCAN+rVV10": 0.6, "optB88-vdW": 0.58, "RPBE": 0.46, "range": "0.14 eV, 25% of their mean size (0.02 eV without RPBE)"}, "clean": {"rev-vdW-DF2": 0.46, "r²SCAN+rVV10": 0.46, "optB88-vdW": 0.44, "RPBE": 0.21}}, "top_above_the_free_molecule_eV": {"covered": {"rev-vdW-DF2": -3.58, "r²SCAN+rVV10": -4.2, "optB88-vdW": -3.63, "RPBE": 0.65, "range": "4.85 eV, 161% of their mean size (0.62 eV without RPBE)", "signs": "differ, but only by RPBE's"}, "clean": {"rev-vdW-DF2": -4.22, "r²SCAN+rVV10": -4.81, "optB88-vdW": -4.24, "RPBE": -0.22}}, "rise_of_the_top_from_the_clean_face_eV": {"rev-vdW-DF2": 0.64, "r²SCAN+rVV10": 0.61, "optB88-vdW": 0.61, "RPBE": 0.87, "range": "0.26 eV, 38% of their mean size (0.03 eV without RPBE)", "signs": "agree"}, "entrance": "PET-MAD pressed the molecule through the layer onto the slab and lifted it off in several ways, and DFT relaxed only the highest point of the lowest one or two, with the height of its centre held and springs that keep its bonds from stretching far, which can raise it. A point whose layer then moved by over 0.8 Å is passed over, so the easiest way in may be lower. It lay 2.8 Å from the slab, and at -0.58 eV against the free molecule in rev-vdW-DF2. So no clear barrier over the gas was seen, but the potential may hide one further in.", "rates": {"about": "By transition-state theory, at kT/h over the highest in free energy of the top and the two sides, with no tunnelling, diffusion or count of equivalent paths. Where two fragments meet, a constant is per site, and is to be multiplied by both coverages. The adsorbate's atoms vibrate harmonically on a rigid slab, with imaginary modes and those under 50 cm⁻¹ raised to that, which understates the entropy of what is loosely bound. They leave out the layer's own vibrations and the entropy of its arrangements. The products apart have no energy here, so no rise to them is counted.", "°C": [200, 300, 400], "forward": {"rev-vdW-DF2_zero_point_change_to_the_top_eV": -0.02, "rev-vdW-DF2_prefactor_over_the_top_at_300_°C_per_s": "2.4e+13", "log10_rate_constant_per_s": {"rev-vdW-DF2": [7.3, 8.4, 9.2], "r²SCAN+rVV10": [7.2, 8.3, 9.1], "optB88-vdW": [7.4, 8.5, 9.3], "RPBE": [8.7, 9.6, 10.2], "range": [1.5, 1.3, 1.1], "range_without_RPBE": [0.2, 0.2, 0.2]}}, "from_the_gas": {"about": "Of an ideal gas that is trapped at every collision, and then either leaves or takes this step, on 15 sites a nm². It assumes a free way to where the path begins, which may be a ready hole in the layer, so the real chance may be orders of magnitude lower.", "collisions_per_site_and_s_at_10_Pa": [4500.0, 4100.0, 3700.0], "log10_chance_per_collision_if_the_way_in_is_free": {"rev-vdW-DF2": [0.0, 0.0, 0.0], "r²SCAN+rVV10": [0.0, 0.0, 0.0], "optB88-vdW": [0.0, 0.0, 0.0], "RPBE": [-18.2, -16.9, -16.0], "range": [18.2, 16.9, 16.0], "range_without_RPBE": [0.0, 0.0, 0.0]}}}, "in_rev-vdW-DF2": {"apart": {"Mo((CH3)3CN)2(N(CH3)2)2*": "Mo to 4 Mo; N to 1 Mo (×4)"}, "along_the_path": {"before": {"eV_against_the_top_on_the_structures_mesh": -0.59, "parting_Mo1–N29_Å": 2.08, "bonded": "Mo to 4 Mo; N to 1 Mo (×4)"}, "top": {"eV_against_the_top_on_the_structures_mesh": 0.0, "parting_Mo1–N29_Å": 3.52, "bonded": "Mo to 4 Mo; N to 1 Mo (×3); N to 2 Mo"}, "after": {"eV_against_the_top_on_the_structures_mesh": -0.78, "parting_Mo1–N29_Å": 4.17, "bonded": "Mo to 4 Mo; N to 1 Mo (×3); N to 3 Mo"}}, "at_the_top": {"bonds_to_the_slab_Å": {"Mo1–Mo(s)": [2.61, 2.66, 2.67, 3.29], "N15–Mo(s)": [2.04], "N29–Mo(s)": [1.86, 2.61], "N34–Mo(s)": [2.24], "N43–Mo(s)": [2.24]}, "own_bonds_Å": {"C2–C6": 1.54, "C6–C7": 1.54, "C6–C11": 1.54, "Mo1–N15": 1.91, "C6–N15": 1.49, "C16–C20": 1.54, "C20–C21": 1.54, "C20–C25": 1.55, "C20–N29": 1.48, "Mo1–N34": 2.15, "C30–N34": 1.47, "N34–C35": 1.46, "Mo1–N43": 2.15, "C39–N43": 1.47, "N43–C44": 1.47}, "bader_charge_e": -1.49, "bader_charges_e": {"Mo1": 1.05, "C2": 0.02, "C6": 0.34, "C7": -0.0, "C11": 0.01, "N15": -1.08, "C16": 0.01, "C20": 0.36, "C21": 0.01, "C25": 0.02, "N29": -1.11, "C30": 0.28, "N34": -1.11, "C35": 0.27, "C39": 0.29, "N43": -1.1, "C44": 0.29}, "work_function_eV": {"the_layer_alone": 4.84, "with_it": 3.5}, "wavenumbers_cm-1": "109i 52 68 76 81 99 100 110 111 121 132 138 166 178 179 187 196 201 211 220 225 227 241 246 250 251 258 275 291 300 310 336 339 355 365 366 383 387 390 428 437 453 473 490 501 519 521 526 626 769 776 884 886 889 890 914 920 924 928 931 975 991 999 999 1000 1002 1005 1052 1056 1094 1102 1110 1115 1137 1145 1169 1171 1180 1181 1183 1191 1329 1332 1332 1340 1356 1357 1362 1367 1378 1384 1397 1399 1411 1414 1416 1419 1420 1423 1427 1428 1432 1437 1439 1440 1445 1450 1454 1457 1463 1467 2721 2794 2804 2864 2865 2871 2873 2890 2896 2922 2922 2933 2937 2938 2944 2960 2981 2989 2993 2997 3009 3012 3021 3032 3038 3053 3054 3056 3059 3064", "to_the_nearest_spectators_Å": ["H24–H(l) 2.05", "H18–H(l) 2.05", "H41–H(l) 2.11"], "structure_Å": "Mo1 0.00 0.00 2.15; C2 -2.27 3.07 3.59; H3 -2.84 3.38 4.48; H4 -2.78 3.49 2.71; H5 -1.27 3.51 3.66; C6 -2.24 1.53 3.52; C7 -1.45 0.98 4.72; H8 -1.45 -0.12 4.72; H9 -1.89 1.31 5.67; H10 -0.41 1.33 4.70; C11 -3.70 1.04 3.59; H12 -3.77 -0.05 3.64; H13 -4.27 1.40 2.72; H14 -4.18 1.45 4.49; N15 -1.58 1.07 2.28; C16 4.84 -1.61 3.57; H17 4.94 -0.54 3.37; H18 5.60 -2.14 2.98; H19 5.05 -1.78 4.63; C20 3.42 -2.13 3.24; C21 3.43 -3.66 3.45; H22 2.46 -4.11 3.24; H23 3.70 -3.88 4.50; H24 4.18 -4.12 2.80; C25 2.46 -1.48 4.28; H26 2.54 -2.01 5.24; H27 1.42 -1.53 3.95; H28 2.72 -0.43 4.46; N29 3.01 -1.81 1.86; C30 1.09 2.86 2.66; H31 0.93 2.91 3.75; H32 0.12 3.13 2.19; H33 1.85 3.62 2.40; N34 1.52 1.52 2.23; C35 2.88 1.37 2.73; H36 2.95 1.53 3.82; H37 3.55 2.14 2.27; H38 3.27 0.37 2.49; C39 -0.22 -3.04 2.99; H40 0.82 -3.11 2.67; H41 -0.72 -4.00 2.77; H42 -0.26 -2.89 4.09; N43 -0.91 -1.94 2.29; C44 -2.31 -2.03 2.70; H45 -2.44 -1.86 3.79; H46 -2.92 -1.25 2.18; H47 -2.72 -3.04 2.48; Mo(s) -1.48 0.98 0.24; Mo(s) -0.59 -1.61 0.10; Mo(s) 1.25 1.06 0.05; Mo(s) 2.15 -1.58 0.22; Mo(s) 4.82 -1.58 0.00; H(l) 4.33 -5.06 0.98; H(l) 6.13 -2.48 1.03; H(l) -1.18 -5.07 1.01"}}, "notes": ["In RPBE the reactant lies above the free molecule at this structure, so barriers and rates from that state mean little there."], "run_times": ["a search for a fragment's layers with the learned potential PET-MAD (142 atoms): 2,122 s on 16 vCPUs (AMD EPYC).", "anneals by molecular dynamics, and relaxations with a learned potential, and not DFT (116 atoms): 119 s on one shared H100.", "relaxations with a learned potential, and not DFT (116 atoms): 2 s on one shared H100.", "rev-vdW-DF2 relaxation of a slab in our DFT code, 4 runs (116 atoms): 77 to 88 s each on 16 vCPUs (AMD EPYC).", "rev-vdW-DF2 single point on a slab in our DFT code, with a search for lower electronic states, 2 runs (116 atoms): 43 to 385 s each on 16 vCPUs (AMD EPYC).", "a search for a fragment's poses with the learned potential PET-MAD (147 atoms): 1,526 s on 16 vCPUs (AMD EPYC).", "a search for a step's saddles with the learned potential PET-MAD, 3 runs (147 to 163 atoms): 925 to 3,688 s each on 16 vCPUs (AMD EPYC).", "a search for a fragment's poses among spectators with the learned potential PET-MAD (163 atoms): 1,342 s on 16 vCPUs (AMD EPYC).", "rev-vdW-DF2 search for a saddle and its ends in our DFT code, with the learned potential PET-MAD choosing the steps (163 atoms): 2,713 s on 16 vCPUs (AMD EPYC).", "a run of our DFT code that needed more memory, 2 runs (116 to 163 atoms): 374 to 506 s each on 16 vCPUs (AMD EPYC).", "rev-vdW-DF2 single point on a slab in our DFT code, with a search for lower electronic states, 2 runs (116 to 163 atoms): 253 to 385 s each on 32 vCPUs (AMD EPYC).", "r²SCAN+rVV10 single point on a slab in our DFT code, with a search for lower electronic states, 2 runs (116 to 163 atoms): 295 to 568 s each on 16 vCPUs (AMD EPYC).", "optB88-vdW single point on a slab in our DFT code, with a search for lower electronic states, 2 runs (116 to 163 atoms): 85 to 197 s each on 16 vCPUs (AMD EPYC).", "RPBE single point on a slab in our DFT code, with a search for lower electronic states, 2 runs (116 to 163 atoms): 61 to 158 s each on 16 vCPUs (AMD EPYC).", "rev-vdW-DF2 force constants of an adsorbate by finite differences in our DFT code, 8 runs (163 atoms): 1,451 to 2,420 s each on 16 vCPUs (AMD EPYC)."]}